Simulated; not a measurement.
{"formula": "Sc3AuZn2", "space_group": "P-3m1", "property": "Bader charges", "method": {"name": "r²SCAN, with Bader's analysis of the density", "program": "our DFT code", "known_error": "In our tests on over 100 crystals, our DFT code's and VASP's mean charges of an element differed by 0.01 e in the median, and by about 0.3 e at most, in perchlorates, where our DFT code's match a calculation with all the electrons."}, "notes": ["A Bader charge is not an oxidation state: in a salt it's usually smaller, and in an alloy it also counts how the atoms share the space.", "Our own script averages the atoms' charges, and gives any maximum of the density on a bond between two like atoms of a non-metal or metalloid to those atoms.", "Electrons between the atoms, as in an electride, count as an atom's unless the density has a maximum there.", "The values leave out spin–orbit coupling."], "structure": {"cell": {"a": 4.735, "c": 5.799}, "sites": [["Sc", "1a", 0, 0, 0], ["Sc", "2d", "1/3", "2/3", 0.3354], ["Au", "1b", 0, 0, 0.5], ["Zn", "2d", "1/3", "2/3", 0.8478]], "relaxed_in": "r²SCAN", "starting_structure": "a calculated one from the Alexandria database"}, "values": {"mean_charges_e": {"Sc": 1.53, "Au": -2.17, "Zn": -1.21}, "mean_basin_volumes_Å3": {"Sc": 11.8, "Au": 30.9, "Zn": 23.2}}, "ground_state": {"method": "r²SCAN", "program": "our DFT code", "energy_above_hull_meV_per_atom": 5, "magnetic_order": "none"}, "run_times": {"this_property": ["Our DFT code, r²SCAN single point with Bader charges (6 atoms, 972 k-points): 18 s on 4 vCPUs (AMD EPYC)."]}}